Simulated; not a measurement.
{"material": "V₂H on GaN(000-1)", "family": "contacts to nitride semiconductors", "design": {"semiconductor": "GaN", "face": "(000-1)", "contact": "V2H"}, "name": "V₂H on GaN(000-1)", "semiconductor": "GaN", "semiconductor_face": "(000-1)", "contact": "V2H", "contact_structure": "relaxed from COD 2300580", "contact_space_group": "C2/m", "spin": "none, so any magnetic order is left out", "terminating_element": null, "segregated_element": null, "method": "Periodic cells of alternating semiconductor and contact, each with two interfaces and its own orientation of the contact, which takes the strain. The learned potential PET-MAD chose each cell's endings and arrangement. Our DFT code then relaxed all but the semiconductor's middle in r²SCAN (PAW, 480 eV). A barrier joins r²SCAN's Fermi level to the bulk's HSE06 band edges through the electrostatic potential in that middle, with spin–orbit coupling in the valence edge. It is the named face's, and the interface energy is the mean of that face's and the opposite one's. The interface energy is against the bulk semiconductor and the strained contact, whose strain energy is the learned potential's, at the chemical potentials given, which are in the middle of any range that is left free, and against the pure element for any added atoms. That with no reservoir has each cell at the potentials that favour it least, of those that the two crystals allow. A relaxation has settled once its forces are under 0.12 eV/Å and the next step promises under 0.03 eV, or once they are under 0.35 eV/Å and two steps have gained under 0.03 eV.", "check_against_measurements": {"summary": "This method failed its comparison with measurements on such contacts. Against published electron barriers of 13 contacts on GaN and AlN, it was 1.16 eV off (root mean square), though studies of n-type and p-type layers differ by more than that among themselves. Within one study, the difference between two contacts was 1.00 eV off, which is worse than the 0.42 eV of predicting none. AlGaN₂, BN, most compounds and interface energies are unchecked. That comparison came before the search was made to favour stoichiometric faces, and a rerun of most of its cases was still worse than predicting none. The calculated gaps of GaN and AlN are 3.15 and 5.61 eV, against a measured 3.43 (Liu et al., MRS Proceedings) and 6.02 (Physical Review B 82, 075208, 2010). So these values are this method's, and aren't known to be a real contact's.", "properties": {}}, "notes": ["on this polar face the barrier is rough, as the potential's slope in the semiconductor's middle is followed in a straight line to the face", "every interface is clean and at 0 K; the search lets the outer 3 to 4 Å of each crystal mix, which for a reactive metal can take up most or all of the contact, as that may be only 11 Å thick", "the search is short and can miss the lowest arrangement, and the barriers have no image lowering or band bending", "the k-mesh is shifted to leave out the zone's centre, so states at a band's very edge aren't sampled; a negative barrier means that the Fermi level lies in the band, and its size is rough", "VASP supplied the band edges' small steps from the k-mesh to the true extrema, and the spin–orbit shift", "in choosing the cells, any more or less N than a stoichiometric face has was priced at whichever end of the semiconductor's range of chemical potentials favours it least", "the search could add or remove outer atoms, so the element that meets the contact needn't be the one that usually ends this face"], "caution": "Some of these results are doubtful; see the notes after them.", "electron_barrier_eV": 0.84, "hole_barrier_eV": 2.31, "hse06_band_gap_eV": 3.15, "interface_energy_J_per_m2": -0.31, "interface_energy_with_no_reservoir_J_per_m2": 0.54, "values_are": "means over the cells", "cells_without_a_result": 0, "barrier_standard_error_eV": 0.16, "barrier_standard_error_is": "from the 0.27 eV by which such a contact's cells usually scatter", "chemical_potentials_against_the_elements_eV": {"Ga": -0.65, "N": -0.65, "V": -0.13, "H": -0.27}, "cells": [{"contact_face": "(111)", "contact_strains_percent": [6.8, -0.1], "area_angstrom2": 44.0, "formula": "H19Ga40N47V42", "electron_barrier_eV": 0.7, "hole_barrier_eV": 2.45, "interface_energy_J_per_m2": -0.75, "rough_electron_barrier_at_the_opposite_face_eV": 1.16, "k_mesh": [6, 4, 1], "largest_force_eV_per_angstrom": 0.11, "relaxation_settled": true, "thickest_mixed_layer_angstrom": 1.1, "contact_atoms": 61, "contact_atoms_over_3.6_angstrom_from_the_semiconductors": 26, "structure_from_the_learned_potential": {"lattice_angstrom": [[4.783, 2.761, 0.0], [-6.377, 5.523, 0.0], [-1.598, 2.107, 35.907]], "species": ["H", "H", "H", "H", "V", "V", "V", "V", "V", "V", "V", "V", "V", "N", "N", "N", "V", "V", "V", "H", "N", "N", "Ga", "Ga", "N", "N", "Ga", "Ga", "Ga", "N", "N", "N", "Ga", "Ga", "Ga", "Ga", "Ga", "N", "N", "N", "N", "N", "Ga", "Ga", "Ga", "Ga", "Ga", "N", "N", "N", "N", "N", "Ga", "Ga", "Ga", "Ga", "Ga", "N", "N", "N", "N", "N", "Ga", "Ga", "Ga", "Ga", "Ga", "N", "N", "N", "N", "N", "Ga", "Ga", "Ga", "Ga", "Ga", "N", "N", "N", "N", "N", "Ga", "Ga", "Ga", "Ga", "Ga", "N", "N", "N", "N", "N", "Ga", "Ga", "Ga", "Ga", "Ga", "N", "N", "N", "N", "N", "V", "V", "V", "V", "V", "V", "N", "H", "H", "N", "V", "V", "V", "V", "V", "H", "H", "H", "V", "V", "V", "V", "H", "H", "H", "V", "V", "V", "V", "V", "V", "H", "H", "H", "V", "V", "V", "V", "V", "V", "H", "H", "H", "V", "V", "V"], "cartesian_positions_angstrom": [[2.097, 3.141, -13.398], [-1.29, 2.112, -13.163], [-3.388, 4.029, -13.17], [0.902, 0.283, -13.117], [-3.642, 6.168, -13.123], [-1.551, 4.359, -13.082], [0.483, 2.477, -13.08], [1.614, 4.855, -13.08], [3.851, 2.949, -13.069], [-0.471, 6.626, -13.076], [-3.239, 4.011, -10.971], [-5.342, 5.828, -11.144], [-1.058, 2.172, -11.021], [3.866, 3.036, -10.964], [1.778, 4.901, -11.034], [-0.406, 6.706, -10.969], [-2.428, 6.614, -10.896], [-0.2, 4.779, -11.022], [1.848, 2.922, -10.892], [-1.988, 5.0, -10.16], [2.152, 1.16, -9.952], [0.056, 3.183, -9.939], [1.665, 0.942, -8.099], [-0.006, 3.637, -8.075], [-0.007, 5.513, -7.548], [-6.355, 5.537, -7.554], [-1.627, 6.419, -8.097], [-3.198, 3.703, -8.288], [3.173, 3.697, -7.945], [-3.186, 5.498, -7.427], [1.601, 2.761, -7.412], [-1.632, 2.77, -7.467], [-3.182, 5.508, -5.491], [-1.61, 2.776, -5.492], [0.006, 5.524, -5.541], [0.014, -0.004, -5.504], [1.591, 2.758, -5.456], [-4.78, 6.436, -4.879], [-3.199, 3.674, -4.874], [-1.586, 6.443, -4.898], [3.2, 3.682, -4.892], [-0.007, 3.689, -4.888], [-4.783, 6.443, -2.917], [-3.188, 3.682, -2.917], [-1.594, 6.443, -2.917], [3.188, 3.682, -2.917], [0.0, 3.682, -2.917], [-3.188, 5.522, -2.277], [-1.594, 2.761, -2.277], [0.0, 5.522, -2.277], [0.0, 0.0, -2.277], [1.594, 2.761, -2.277], [-3.188, 5.522, -0.32], [-1.594, 2.761, -0.32], [0.0, 5.522, -0.32], [0.0, 0.0, -0.32], [1.594, 2.761, -0.32], [-4.783, 6.443, 0.32], [-3.188, 3.682, 0.32], [-1.594, 6.443, 0.32], [3.188, 3.682, 0.32], [0.0, 3.682, 0.32], [-4.783, 6.443, 2.277], [-3.188, 3.682, 2.277], [-1.594, 6.443, 2.277], [3.188, 3.682, 2.277], [0.0, 3.682, 2.277], [-3.188, 5.522, 2.917], [-1.594, 2.761, 2.917], [0.0, 5.522, 2.917], [0.0, 0.0, 2.917], [1.594, 2.761, 2.917], [-3.186, 5.525, 4.86], [-1.594, 2.763, 4.86], [0.0, 5.527, 4.857], [-0.001, 0.002, 4.863], [1.597, 2.766, 4.858], [-4.781, 6.447, 5.506], [-3.189, 3.682, 5.516], [-1.593, 6.442, 5.517], [3.187, 3.686, 5.52], [0.001, 3.686, 5.509], [0.005, 3.69, 7.442], [-4.782, 6.446, 7.439], [-3.187, 3.687, 7.452], [-1.596, 6.442, 7.457], [3.188, 3.687, 7.462], [-6.372, 5.526, 8.089], [-3.197, 5.522, 8.106], [-1.582, 2.778, 8.105], [1.581, 2.762, 8.11], [0.007, 5.52, 8.126], [0.01, 0.011, 10.018], [-1.597, 2.796, 10.029], [1.566, 2.748, 10.04], [-3.212, 5.528, 10.044], [-0.021, 5.566, 10.054], [3.181, 3.692, 10.592], [-1.635, 6.466, 10.659], [-4.795, 6.44, 10.721], [-3.147, 3.673, 10.741], [0.019, 3.698, 10.834], [2.894, 3.643, 12.487], [-1.713, 6.624, 12.655], [0.725, 5.063, 12.653], [-4.634, 6.226, 12.705], [-2.64, 4.363, 12.684], [-0.248, 2.904, 12.692], [-4.606, 4.281, 12.804], [-2.123, 2.596, 12.875], [-0.088, 1.078, 12.878], [3.034, 2.049, 13.493], [1.431, 2.83, 14.614], [-0.368, 0.471, 14.632], [-4.624, 4.147, 14.728], [-2.421, 2.408, 14.74], [-0.827, 4.628, 14.766], [-0.478, 2.663, 14.733], [-2.739, 4.39, 14.852], [-4.89, 6.118, 14.806], [-2.97, 6.315, 14.928], [-0.704, 2.527, 16.708], [-2.862, 4.34, 16.812], [-5.027, 6.223, 16.738], [-1.011, 4.58, 16.774], [-3.147, 6.371, 16.813], [1.131, 2.759, 16.672], [0.831, 4.827, 16.767], [-1.298, 6.681, 16.821], [2.96, 3.038, 16.752], [0.952, 2.751, 18.754], [-1.171, 4.578, 18.777], [-3.318, 6.441, 18.775], [0.668, 4.806, 18.809], [-1.477, 6.703, 18.787], [2.79, 2.995, 18.763], [-2.264, 2.305, 18.787], [-4.41, 4.151, 18.795], [-0.15, 0.475, 18.766], [2.621, 2.995, 20.774], [0.483, 4.826, 20.747], [-1.661, 6.682, 20.773], [-2.438, 2.292, 20.807], [-4.578, 4.172, 20.816], [-0.314, 0.478, 20.828], [-0.57, 2.519, 20.775], [-2.707, 4.376, 20.784], [-4.835, 6.207, 20.789]]}, "structure_relaxed_in_r2scan": {"lattice_angstrom": [[4.783, 2.761, 0.0], [-6.377, 5.523, 0.0], [-1.571, 2.085, 35.842]], "species": ["H", "H", "H", "H", "V", "V", "V", "V", "V", "V", "V", "V", "V", "N", "N", "N", "V", "V", "V", "H", "N", "N", "Ga", "Ga", "N", "N", "Ga", "Ga", "Ga", "N", "N", "N", "Ga", "Ga", "Ga", "Ga", "Ga", "N", "N", "N", "N", "N", "Ga", "Ga", "Ga", "Ga", "Ga", "N", "N", "N", "N", "N", "Ga", "Ga", "Ga", "Ga", "Ga", "N", "N", "N", "N", "N", "Ga", "Ga", "Ga", "Ga", "Ga", "N", "N", "N", "N", "N", "Ga", "Ga", "Ga", "Ga", "Ga", "N", "N", "N", "N", "N", "Ga", "Ga", "Ga", "Ga", "Ga", "N", "N", "N", "N", "N", "Ga", "Ga", "Ga", "Ga", "Ga", "N", "N", "N", "N", "N", "V", "V", "V", "V", "V", "V", "N", "H", "H", "N", "V", "V", "V", "V", "V", "H", "H", "H", "V", "V", "V", "V", "H", "H", "H", "V", "V", "V", "V", "V", "V", "H", "H", "H", "V", "V", "V", "V", "V", "V", "H", "H", "H", "V", "V", "V"], "cartesian_positions_angstrom": [[2.16, 3.054, -13.349], [-1.267, 2.113, -13.175], [-3.358, 4.013, -13.152], [0.965, 0.25, -13.099], [-3.589, 6.145, -13.098], [-1.532, 4.335, -13.064], [0.509, 2.464, -13.048], [1.655, 4.798, -13.049], [3.92, 2.937, -13.046], [-0.425, 6.598, -13.059], [-3.18, 3.983, -10.952], [-5.276, 5.814, -11.116], [-1.013, 2.165, -10.958], [3.939, 3.003, -11.013], [1.845, 4.883, -11.015], [-0.342, 6.679, -10.991], [-2.376, 6.576, -10.849], [-0.14, 4.747, -11.024], [1.926, 2.932, -10.837], [-1.935, 4.965, -10.085], [2.23, 1.146, -9.922], [0.144, 3.182, -9.894], [1.662, 0.938, -8.052], [-0.0, 3.633, -8.018], [-0.011, 5.518, -7.523], [-6.372, 5.553, -7.541], [-1.63, 6.434, -8.131], [-3.191, 3.702, -8.273], [3.15, 3.719, -8.128], [-3.18, 5.498, -7.414], [1.614, 2.759, -7.394], [-1.63, 2.772, -7.447], [-3.183, 5.508, -5.493], [-1.615, 2.765, -5.506], [-0.003, 5.532, -5.543], [-0.004, 0.006, -5.534], [1.599, 2.762, -5.465], [-4.787, 6.434, -4.866], [-3.202, 3.674, -4.859], [-1.592, 6.453, -4.881], [3.198, 3.685, -4.865], [-0.01, 3.691, -4.874], [-4.783, 6.443, -2.917], [-3.188, 3.682, -2.917], [-1.594, 6.443, -2.917], [3.188, 3.682, -2.917], [0.0, 3.682, -2.917], [-3.188, 5.522, -2.277], [-1.594, 2.761, -2.277], [0.0, 5.522, -2.277], [0.0, 0.0, -2.277], [1.594, 2.761, -2.277], [-3.188, 5.522, -0.32], [-1.594, 2.761, -0.32], [0.0, 5.522, -0.32], [0.0, 0.0, -0.32], [1.594, 2.761, -0.32], [-4.783, 6.443, 0.32], [-3.188, 3.682, 0.32], [-1.594, 6.443, 0.32], [3.188, 3.682, 0.32], [0.0, 3.682, 0.32], [-4.783, 6.443, 2.277], [-3.188, 3.682, 2.277], [-1.594, 6.443, 2.277], [3.188, 3.682, 2.277], [0.0, 3.682, 2.277], [-3.188, 5.522, 2.917], [-1.594, 2.761, 2.917], [0.0, 5.522, 2.917], [0.0, 0.0, 2.917], [1.594, 2.761, 2.917], [-3.19, 5.526, 4.869], [-1.598, 2.764, 4.87], [-0.003, 5.529, 4.865], [-0.005, 0.003, 4.87], [1.593, 2.767, 4.866], [-4.786, 6.449, 5.5], [-3.194, 3.685, 5.511], [-1.595, 6.445, 5.514], [3.184, 3.687, 5.516], [-0.003, 3.69, 5.503], [-0.002, 3.696, 7.448], [-4.789, 6.449, 7.448], [-3.194, 3.694, 7.462], [-1.6, 6.446, 7.469], [3.182, 3.69, 7.472], [-6.377, 5.53, 8.087], [-3.201, 5.53, 8.094], [-1.59, 2.783, 8.088], [1.575, 2.766, 8.097], [0.001, 5.526, 8.126], [-0.0, 0.017, 10.043], [-1.606, 2.806, 10.038], [1.545, 2.751, 10.05], [-3.222, 5.554, 10.062], [-0.03, 5.565, 10.078], [3.16, 3.701, 10.574], [-1.636, 6.47, 10.67], [-4.803, 6.456, 10.727], [-3.161, 3.699, 10.725], [-0.001, 3.694, 10.833], [2.864, 3.632, 12.488], [-1.728, 6.647, 12.712], [0.733, 5.024, 12.714], [-4.606, 6.202, 12.76], [-2.698, 4.327, 12.683], [-0.287, 2.848, 12.742], [-4.643, 4.245, 12.786], [-2.133, 2.578, 12.858], [-0.069, 1.013, 12.834], [3.038, 2.056, 13.538], [1.418, 2.806, 14.637], [-0.39, 0.465, 14.641], [-4.608, 4.124, 14.763], [-2.426, 2.388, 14.762], [-0.839, 4.624, 14.755], [-0.5, 2.634, 14.726], [-2.73, 4.361, 14.835], [-4.897, 6.066, 14.822], [-2.985, 6.298, 14.94], [-0.689, 2.511, 16.719], [-2.84, 4.328, 16.81], [-5.004, 6.217, 16.752], [-0.993, 4.555, 16.762], [-3.143, 6.388, 16.825], [1.145, 2.751, 16.706], [0.839, 4.814, 16.769], [-1.299, 6.675, 16.797], [2.983, 3.018, 16.756], [0.979, 2.721, 18.746], [-1.129, 4.561, 18.748], [-3.282, 6.417, 18.757], [0.709, 4.782, 18.758], [-1.441, 6.696, 18.766], [2.822, 2.976, 18.74], [-2.229, 2.289, 18.751], [-4.379, 4.132, 18.766], [-0.116, 0.463, 18.755], [2.672, 2.959, 20.726], [0.532, 4.781, 20.711], [-1.6, 6.633, 20.721], [-2.389, 2.242, 20.744], [-4.525, 4.13, 20.76], [-0.256, 0.408, 20.762], [-0.534, 2.51, 20.728], [-2.672, 4.358, 20.72], [-4.782, 6.191, 20.731]]}}, {"contact_face": "(20-1)", "contact_strains_percent": [3.9, -1.5], "area_angstrom2": 70.4, "formula": "H30Ga64N73V66", "electron_barrier_eV": 0.84, "hole_barrier_eV": 2.31, "interface_energy_J_per_m2": 0.19, "rough_electron_barrier_at_the_opposite_face_eV": 0.52, "k_mesh": [4, 2, 1], "largest_force_eV_per_angstrom": 0.049, "relaxation_settled": true, "thickest_mixed_layer_angstrom": 1.5, "contact_atoms": 96, "contact_atoms_over_3.6_angstrom_from_the_semiconductors": 47, "structure_from_the_learned_potential": {"lattice_angstrom": [[-3.188, 5.523, 0.0], [-7.971, -8.284, 0.0], [-2.316, 2.517, 35.191]], "species": ["H", "H", "H", "V", "V", "V", "V", "V", "H", "H", "V", "V", "V", "V", "V", "N", "V", "N", "N", "V", "V", "V", "V", "N", "N", "V", "N", "N", "N", "V", "N", "Ga", "Ga", "N", "Ga", "Ga", "Ga", "N", "N", "Ga", "N", "N", "Ga", "N", "N", "Ga", "Ga", "Ga", "Ga", "Ga", "Ga", "Ga", "Ga", "Ga", "N", "N", "N", "N", "N", "N", "N", "N", "Ga", "Ga", "Ga", "Ga", "Ga", "Ga", "Ga", "Ga", "N", "N", "N", "N", "N", "N", "N", "N", "Ga", "Ga", "Ga", "Ga", "Ga", "Ga", "Ga", "Ga", "N", "N", "N", "N", "N", "N", "N", "N", "Ga", "Ga", "Ga", "Ga", "Ga", "Ga", "Ga", "Ga", "N", "N", "N", "N", "N", "N", "N", "N", "Ga", "Ga", "Ga", "Ga", "Ga", "Ga", "Ga", "Ga", "N", "N", "N", "N", "N", "N", "N", "N", "Ga", "Ga", "Ga", "Ga", "Ga", "Ga", "Ga", "Ga", "N", "N", "N", "N", "N", "N", "N", "N", "Ga", "Ga", "Ga", "Ga", "Ga", "Ga", "Ga", "Ga", "N", "N", "N", "N", "N", "N", "N", "N", "V", "V", "H", "V", "H", "V", "H", "V", "H", "V", "V", "H", "V", "V", "N", "V", "V", "V", "V", "V", "H", "H", "H", "H", "H", "V", "V", "V", "V", "V", "V", "V", "V", "V", "V", "H", "H", "H", "H", "H", "V", "V", "V", "V", "V", "V", "V", "V", "V", "V", "H", "H", "H", "H", "H", "V", "V", "V", "V", "V", "V", "V", "V", "V", "V", "H", "H", "H", "H", "H", "V", "V", "V", "V", "V"], "cartesian_positions_angstrom": [[-9.756, -4.049, -13.405], [-4.527, -1.427, -13.156], [-1.23, 0.942, -13.093], [-4.849, 0.413, -13.058], [-6.597, -5.201, -12.803], [-3.708, 3.31, -13.09], [-7.511, -7.831, -12.902], [-5.892, -2.381, -12.443], [-6.366, -0.456, -12.315], [-7.402, -3.611, -12.241], [-4.163, -4.344, -11.972], [-3.324, -1.415, -11.842], [-2.431, 1.174, -11.82], [-8.471, -1.304, -11.102], [-9.211, -4.297, -11.713], [-9.981, -2.704, -11.111], [-4.841, 2.117, -11.022], [-4.07, 0.284, -11.248], [-3.024, 2.972, -11.287], [-7.746, -6.654, -10.712], [-0.851, -0.897, -10.668], [-6.484, -4.292, -10.618], [-5.806, -0.328, -10.575], [-6.311, -2.258, -10.32], [-4.681, -5.002, -10.134], [-4.305, -2.849, -10.165], [-2.536, -1.913, -10.061], [-8.227, -4.775, -9.966], [-1.483, 0.834, -9.976], [-1.928, 2.665, -9.775], [-6.344, -0.07, -7.499], [-4.745, -4.711, -8.096], [-6.38, -1.896, -8.167], [-4.738, -2.801, -7.635], [-3.083, -1.802, -8.073], [-7.972, -4.556, -8.011], [-1.598, 0.831, -7.955], [-3.145, 5.574, -7.387], [-6.379, -5.485, -7.447], [-4.79, 0.954, -8.281], [-1.626, 2.754, -7.514], [-4.788, 2.733, -7.382], [-9.592, -1.762, -8.264], [-8.001, -2.71, -7.515], [-3.234, 0.001, -7.457], [-3.299, 3.775, -8.06], [-7.978, -2.739, -5.523], [-6.356, -0.021, -5.52], [-4.786, 2.745, -5.465], [-6.375, -5.515, -5.494], [-4.765, -2.777, -5.537], [-3.21, -0.001, -5.491], [-9.583, -5.519, -5.497], [0.019, 0.015, -5.45], [-9.55, -1.824, -4.864], [-4.764, -4.608, -4.906], [-3.2, -1.844, -4.887], [-7.982, -4.59, -4.906], [-6.36, -1.864, -4.91], [-4.791, 0.906, -4.864], [-3.191, 3.685, -4.871], [-1.604, 0.923, -4.886], [-9.565, -1.841, -2.917], [-4.783, -4.602, -2.917], [-3.188, -1.841, -2.917], [-7.971, -4.602, -2.917], [-6.377, -1.841, -2.917], [-4.783, 0.92, -2.917], [-3.188, 3.682, -2.917], [-1.594, 0.92, -2.917], [-7.971, -2.761, -2.277], [-6.377, 0.0, -2.277], [-4.783, 2.761, -2.277], [-6.377, -5.522, -2.277], [-4.783, -2.761, -2.277], [-3.188, 0.0, -2.277], [-9.565, -5.522, -2.277], [0.0, 0.0, -2.277], [-7.971, -2.761, -0.32], [-6.377, 0.0, -0.32], [-4.783, 2.761, -0.32], [-6.377, -5.522, -0.32], [-4.783, -2.761, -0.32], [-3.188, 0.0, -0.32], [-9.565, -5.522, -0.32], [0.0, 0.0, -0.32], [-9.565, -1.841, 0.32], [-4.783, -4.602, 0.32], [-3.188, -1.841, 0.32], [-7.971, -4.602, 0.32], [-6.377, -1.841, 0.32], [-4.783, 0.92, 0.32], [-3.188, 3.682, 0.32], [-1.594, 0.92, 0.32], [-9.565, -1.841, 2.277], [-4.783, -4.602, 2.277], [-3.188, -1.841, 2.277], [-7.971, -4.602, 2.277], [-6.377, -1.841, 2.277], [-4.783, 0.92, 2.277], [-3.188, 3.682, 2.277], [-1.594, 0.92, 2.277], [-7.971, -2.761, 2.917], [-6.377, 0.0, 2.917], [-4.783, 2.761, 2.917], [-6.377, -5.522, 2.917], [-4.783, -2.761, 2.917], [-3.188, 0.0, 2.917], [-9.565, -5.522, 2.917], [0.0, 0.0, 2.917], [-7.972, -2.755, 4.858], [-6.369, 0.008, 4.862], [-4.781, 2.761, 4.868], [-6.374, -5.519, 4.855], [-4.778, -2.752, 4.86], [-3.191, 0.002, 4.86], [-9.571, -5.525, 4.862], [-0.003, -0.001, 4.865], [-9.569, -1.836, 5.507], [-4.779, -4.594, 5.504], [-3.185, -1.834, 5.526], [-7.972, -4.601, 5.491], [-6.374, -1.835, 5.508], [-4.777, 0.921, 5.535], [-3.19, 3.68, 5.521], [-1.603, 0.916, 5.517], [-7.971, -4.6, 7.418], [-4.773, -4.588, 7.435], [-6.378, -1.826, 7.441], [-9.574, -1.831, 7.445], [-1.617, 0.904, 7.456], [-3.173, -1.821, 7.467], [-3.194, 3.674, 7.466], [-4.77, 0.918, 7.485], [-7.972, -2.761, 8.065], [-9.552, -5.535, 8.079], [-0.012, 0.004, 8.086], [-6.369, -5.499, 8.081], [-4.771, -2.746, 8.102], [-6.385, 0.009, 8.106], [-4.793, 2.759, 8.133], [-3.191, -0.008, 8.201], [-4.795, -2.707, 10.007], [-7.965, -2.768, 9.986], [-9.519, -5.552, 9.997], [-6.388, -5.464, 10.003], [-0.038, -0.006, 10.01], [-6.389, 0.023, 10.038], [-4.803, 2.74, 10.078], [-3.211, -0.015, 10.196], [-9.579, -1.817, 10.552], [-3.164, 3.664, 10.576], [-6.398, -1.826, 10.636], [-7.966, -4.583, 10.67], [-4.777, -4.556, 10.75], [-4.827, 0.914, 10.751], [-1.577, 0.928, 10.772], [-3.167, -1.877, 10.903], [-9.403, -2.146, 12.409], [-2.655, 3.522, 12.431], [-5.11, -0.902, 12.524], [-4.042, -3.196, 12.527], [-6.901, -5.905, 12.572], [-6.667, -1.716, 12.585], [-6.155, -3.572, 12.596], [-8.222, 0.092, 12.584], [-4.318, 2.542, 12.648], [-8.164, -4.317, 12.656], [-5.333, 0.958, 12.683], [-0.66, -0.597, 12.707], [-1.455, 1.156, 12.754], [-2.302, -1.58, 12.946], [-3.085, 0.252, 13.341], [-4.514, -0.87, 14.195], [-3.623, 1.999, 14.227], [-2.864, 4.954, 14.25], [-6.874, -6.128, 14.332], [-5.747, -3.521, 14.338], [-6.503, -1.702, 14.496], [-7.625, -4.334, 14.515], [-8.603, -7.114, 14.533], [-5.591, 0.98, 14.561], [-4.797, 3.766, 14.62], [-7.309, 0.177, 14.914], [-8.38, -2.404, 14.946], [-3.192, -2.787, 15.075], [-9.392, -5.299, 15.006], [-2.305, 0.03, 15.21], [-4.919, 0.877, 16.271], [-4.005, 3.666, 16.267], [-5.926, -1.829, 16.281], [-7.879, -7.33, 16.27], [-6.946, -4.546, 16.3], [-1.562, 0.477, 16.705], [-9.065, -5.579, 16.729], [-6.364, 2.704, 16.825], [-8.063, -2.878, 16.66], [-7.152, -0.147, 16.685], [-3.66, -1.056, 17.111], [-2.69, 1.788, 17.132], [-4.634, -3.847, 17.144], [-9.681, -3.742, 17.05], [-8.753, -0.998, 17.082], [-5.341, 2.514, 18.26], [-1.183, -0.271, 18.235], [-6.305, -0.244, 18.298], [-8.194, -5.702, 18.288], [-7.232, -2.949, 18.294], [-2.395, 1.001, 18.676], [-9.454, -4.143, 18.737], [-3.452, -1.313, 18.822], [-8.404, -1.366, 18.782], [-3.812, -3.603, 18.677], [-4.037, 0.56, 19.139], [-3.074, 3.341, 19.121], [-5.008, -2.227, 19.199], [-10.058, -2.191, 19.081], [-5.951, -4.973, 19.179], [-2.473, -1.412, 20.282], [-1.562, 1.426, 20.15], [-6.755, 1.294, 20.268], [-8.553, -4.118, 20.248], [-7.633, -1.41, 20.389], [-2.171, 3.451, 20.627], [-9.579, -2.293, 20.783], [-4.048, 0.495, 20.885], [-5.529, -5.254, 20.968], [-4.189, -1.712, 20.67], [-4.396, 2.203, 21.165], [-3.354, 4.966, 21.136], [-5.394, -0.581, 21.277], [-7.23, -6.094, 21.257], [-6.394, -3.419, 21.235]]}, "structure_relaxed_in_r2scan": {"lattice_angstrom": [[-3.188, 5.523, 0.0], [-7.971, -8.284, 0.0], [-2.294, 2.526, 35.193]], "species": ["H", "H", "H", "V", "V", "V", "V", "V", "H", "H", "V", "V", "V", "V", "V", "N", "V", "N", "N", "V", "V", "V", "V", "N", "N", "V", "N", "N", "N", "V", "N", "Ga", "Ga", "N", "Ga", "Ga", "Ga", "N", "N", "Ga", "N", "N", "Ga", "N", "N", "Ga", "Ga", "Ga", "Ga", "Ga", "Ga", "Ga", "Ga", "Ga", "N", "N", "N", "N", "N", "N", "N", "N", "Ga", "Ga", "Ga", "Ga", "Ga", "Ga", "Ga", "Ga", "N", "N", "N", "N", "N", "N", "N", "N", "Ga", "Ga", "Ga", "Ga", "Ga", "Ga", "Ga", "Ga", "N", "N", "N", "N", "N", "N", "N", "N", "Ga", "Ga", "Ga", "Ga", "Ga", "Ga", "Ga", "Ga", "N", "N", "N", "N", "N", "N", "N", "N", "Ga", "Ga", "Ga", "Ga", "Ga", "Ga", "Ga", "Ga", "N", "N", "N", "N", "N", "N", "N", "N", "Ga", "Ga", "Ga", "Ga", "Ga", "Ga", "Ga", "Ga", "N", "N", "N", "N", "N", "N", "N", "N", "Ga", "Ga", "Ga", "Ga", "Ga", "Ga", "Ga", "Ga", "N", "N", "N", "N", "N", "N", "N", "N", "V", "V", "H", "V", "H", "V", "H", "V", "H", "V", "V", "H", "V", "V", "N", "V", "V", "V", "V", "V", "H", "H", "H", "H", "H", "V", "V", "V", "V", "V", "V", "V", "V", "V", "V", "H", "H", "H", "H", "H", "V", "V", "V", "V", "V", "V", "V", "V", "V", "V", "H", "H", "H", "H", "H", "V", "V", "V", "V", "V", "V", "V", "V", "V", "V", "H", "H", "H", "H", "H", "V", "V", "V", "V", "V"], "cartesian_positions_angstrom": [[-9.728, -3.968, -13.379], [-4.518, -1.42, -13.148], [-1.298, 0.923, -13.084], [-4.883, 0.386, -13.047], [-6.619, -5.234, -12.836], [-3.752, 3.244, -13.06], [-7.593, -7.86, -12.934], [-5.881, -2.417, -12.504], [-6.398, -0.504, -12.344], [-7.423, -3.614, -12.242], [-4.187, -4.36, -12.008], [-3.306, -1.45, -11.872], [-2.459, 1.156, -11.825], [-8.555, -1.277, -11.176], [-9.296, -4.358, -11.706], [-10.006, -2.703, -11.143], [-4.9, 2.046, -11.023], [-4.064, 0.251, -11.249], [-3.086, 2.944, -11.245], [-7.764, -6.656, -10.683], [-0.791, -0.856, -10.697], [-6.544, -4.268, -10.676], [-5.835, -0.292, -10.589], [-6.244, -2.233, -10.302], [-4.742, -5.003, -10.142], [-4.34, -2.89, -10.2], [-2.586, -1.967, -10.056], [-8.244, -4.786, -9.966], [-1.471, 0.814, -9.973], [-1.972, 2.635, -9.763], [-6.344, -0.06, -7.484], [-4.757, -4.734, -8.108], [-6.366, -1.882, -8.183], [-4.722, -2.811, -7.638], [-3.06, -1.803, -8.108], [-7.979, -4.544, -8.025], [-1.596, 0.841, -7.938], [-3.151, 5.597, -7.356], [-6.392, -5.474, -7.437], [-4.784, 0.959, -8.294], [-1.63, 2.764, -7.504], [-4.771, 2.744, -7.381], [-9.615, -1.75, -8.316], [-8.0, -2.694, -7.523], [-3.226, -0.009, -7.447], [-3.309, 3.824, -8.089], [-7.979, -2.732, -5.546], [-6.358, -0.022, -5.528], [-4.784, 2.746, -5.478], [-6.38, -5.513, -5.504], [-4.764, -2.783, -5.564], [-3.214, -0.01, -5.498], [-9.589, -5.515, -5.508], [0.018, 0.023, -5.448], [-9.546, -1.82, -4.85], [-4.767, -4.607, -4.891], [-3.203, -1.852, -4.874], [-7.989, -4.586, -4.894], [-6.356, -1.866, -4.9], [-4.791, 0.908, -4.854], [-3.192, 3.689, -4.855], [-1.613, 0.928, -4.869], [-9.565, -1.841, -2.917], [-4.783, -4.602, -2.917], [-3.188, -1.841, -2.917], [-7.971, -4.602, -2.917], [-6.377, -1.841, -2.917], [-4.783, 0.92, -2.917], [-3.188, 3.682, -2.917], [-1.594, 0.92, -2.917], [-7.971, -2.761, -2.277], [-6.377, 0.0, -2.277], [-4.783, 2.761, -2.277], [-6.377, -5.522, -2.277], [-4.783, -2.761, -2.277], [-3.188, 0.0, -2.277], [-9.565, -5.522, -2.277], [0.0, 0.0, -2.277], [-7.971, -2.761, -0.32], [-6.377, 0.0, -0.32], [-4.783, 2.761, -0.32], [-6.377, -5.522, -0.32], [-4.783, -2.761, -0.32], [-3.188, 0.0, -0.32], [-9.565, -5.522, -0.32], [0.0, 0.0, -0.32], [-9.565, -1.841, 0.32], [-4.783, -4.602, 0.32], [-3.188, -1.841, 0.32], [-7.971, -4.602, 0.32], [-6.377, -1.841, 0.32], [-4.783, 0.92, 0.32], [-3.188, 3.682, 0.32], [-1.594, 0.92, 0.32], [-9.565, -1.841, 2.277], [-4.783, -4.602, 2.277], [-3.188, -1.841, 2.277], [-7.971, -4.602, 2.277], [-6.377, -1.841, 2.277], [-4.783, 0.92, 2.277], [-3.188, 3.682, 2.277], [-1.594, 0.92, 2.277], [-7.971, -2.761, 2.917], [-6.377, 0.0, 2.917], [-4.783, 2.761, 2.917], [-6.377, -5.522, 2.917], [-4.783, -2.761, 2.917], [-3.188, 0.0, 2.917], [-9.565, -5.522, 2.917], [0.0, 0.0, 2.917], [-7.975, -2.757, 4.867], [-6.371, 0.005, 4.874], [-4.785, 2.758, 4.88], [-6.377, -5.522, 4.866], [-4.78, -2.756, 4.871], [-3.194, -0.002, 4.871], [-9.575, -5.528, 4.873], [-0.007, -0.003, 4.874], [-9.572, -1.839, 5.499], [-4.781, -4.597, 5.5], [-3.188, -1.837, 5.522], [-7.975, -4.602, 5.479], [-6.376, -1.838, 5.5], [-4.778, 0.918, 5.53], [-3.194, 3.68, 5.514], [-1.606, 0.913, 5.509], [-7.975, -4.595, 7.42], [-4.772, -4.592, 7.449], [-6.382, -1.828, 7.452], [-9.575, -1.838, 7.455], [-1.62, 0.902, 7.467], [-3.176, -1.823, 7.483], [-3.199, 3.676, 7.476], [-4.772, 0.911, 7.5], [-7.974, -2.76, 8.052], [-9.556, -5.532, 8.049], [-0.014, 0.004, 8.085], [-6.377, -5.503, 8.058], [-4.776, -2.747, 8.095], [-6.386, 0.005, 8.099], [-4.792, 2.755, 8.123], [-3.191, -0.009, 8.198], [-4.791, -2.708, 10.02], [-7.955, -2.779, 10.011], [-9.513, -5.565, 9.988], [-6.409, -5.478, 9.994], [-0.049, -0.009, 10.039], [-6.386, 0.0, 10.069], [-4.798, 2.724, 10.095], [-3.204, -0.019, 10.238], [-9.575, -1.823, 10.562], [-3.156, 3.652, 10.575], [-6.393, -1.844, 10.65], [-7.977, -4.595, 10.655], [-4.801, -4.568, 10.712], [-4.832, 0.904, 10.772], [-1.58, 0.943, 10.767], [-3.158, -1.89, 10.898], [-9.381, -2.2, 12.417], [-2.605, 3.491, 12.414], [-5.111, -0.927, 12.551], [-4.019, -3.189, 12.529], [-6.968, -5.945, 12.571], [-6.685, -1.752, 12.649], [-6.29, -3.614, 12.6], [-8.2, 0.108, 12.543], [-4.306, 2.521, 12.69], [-8.157, -4.337, 12.681], [-5.358, 0.918, 12.753], [-0.622, -0.587, 12.712], [-1.439, 1.204, 12.833], [-2.248, -1.584, 13.027], [-3.061, 0.249, 13.38], [-4.537, -0.867, 14.229], [-3.618, 1.963, 14.274], [-2.864, 4.912, 14.26], [-6.845, -6.17, 14.309], [-5.771, -3.508, 14.307], [-6.562, -1.736, 14.531], [-7.643, -4.381, 14.516], [-8.6, -7.112, 14.542], [-5.643, 0.928, 14.61], [-4.765, 3.84, 14.668], [-7.381, 0.22, 14.896], [-8.413, -2.402, 14.96], [-3.206, -2.779, 15.075], [-9.422, -5.38, 15.043], [-2.312, 0.022, 15.268], [-4.956, 0.863, 16.311], [-4.023, 3.652, 16.304], [-5.947, -1.849, 16.293], [-7.881, -7.364, 16.26], [-6.974, -4.581, 16.276], [-1.563, 0.454, 16.754], [-8.716, -5.311, 16.66], [-6.294, 2.657, 16.817], [-8.039, -2.88, 16.662], [-7.03, -0.148, 16.64], [-3.663, -1.084, 17.112], [-2.708, 1.768, 17.152], [-4.64, -3.856, 17.102], [-9.728, -3.772, 17.088], [-8.753, -1.004, 17.061], [-5.331, 2.475, 18.29], [-1.178, -0.317, 18.264], [-6.317, -0.267, 18.304], [-8.221, -5.753, 18.306], [-7.245, -2.982, 18.299], [-2.352, 1.018, 18.684], [-8.955, -3.645, 18.652], [-3.402, -1.262, 18.829], [-8.321, -1.312, 18.767], [-3.844, -3.694, 18.662], [-4.024, 0.547, 19.147], [-3.065, 3.303, 19.152], [-4.99, -2.247, 19.181], [-10.05, -2.191, 19.108], [-5.951, -4.992, 19.156], [-2.47, -1.455, 20.31], [-1.578, 1.366, 20.198], [-6.73, 1.284, 20.279], [-8.572, -4.187, 20.265], [-7.598, -1.432, 20.405], [-2.239, 3.589, 20.673], [-9.784, -2.308, 20.848], [-4.008, 0.46, 20.873], [-5.48, -5.293, 20.92], [-4.187, -1.789, 20.658], [-4.381, 2.144, 21.198], [-3.383, 4.948, 21.164], [-5.366, -0.616, 21.257], [-7.215, -6.1, 21.256], [-6.374, -3.424, 21.193]]}}, {"contact_face": "(001)", "contact_strains_percent": [4.9, 3.6], "area_angstrom2": 70.4, "formula": "H32Ga63N71V80", "electron_barrier_eV": 0.99, "hole_barrier_eV": 2.17, "interface_energy_J_per_m2": -0.36, "rough_electron_barrier_at_the_opposite_face_eV": 0.72, "k_mesh": [6, 2, 1], "largest_force_eV_per_angstrom": 0.065, "relaxation_settled": true, "thickest_mixed_layer_angstrom": 1.6, "contact_atoms": 112, "contact_atoms_over_3.6_angstrom_from_the_semiconductors": 70, "structure_from_the_learned_potential": {"lattice_angstrom": [[4.783, 2.761, 0.0], [-6.377, 11.045, 0.0], [-1.927, 0.744, 38.051]], "species": ["H", "H", "H", "H", "H", "H", "H", "H", "H", "H", "V", "V", "V", "V", "V", "V", "V", "V", "V", "V", "N", "V", "V", "V", "V", "V", "N", "V", "V", "N", "N", "N", "V", "V", "V", "H", "N", "N", "N", "N", "N", "Ga", "Ga", "Ga", "Ga", "N", "Ga", "Ga", "N", "Ga", "Ga", "N", "N", "N", "N", "N", "Ga", "Ga", "Ga", "Ga", "Ga", "Ga", "Ga", "Ga", "N", "N", "N", "N", "N", "N", "N", "N", "Ga", "Ga", "Ga", "Ga", "Ga", "Ga", "Ga", "Ga", "N", "N", "N", "N", "N", "N", "N", "N", "Ga", "Ga", "Ga", "Ga", "Ga", "Ga", "Ga", "Ga", "N", "N", "N", "N", "N", "N", "N", "N", "Ga", "Ga", "Ga", "Ga", "Ga", "Ga", "Ga", "Ga", "N", "N", "N", "N", "N", "N", "N", "N", "Ga", "Ga", "Ga", "Ga", "Ga", "Ga", "Ga", "Ga", "N", "N", "N", "N", "N", "N", "N", "N", "Ga", "Ga", "Ga", "Ga", "Ga", "Ga", "Ga", "Ga", "N", "N", "N", "N", "N", "N", "N", "N", "Ga", "Ga", "Ga", "Ga", "Ga", "Ga", "Ga", "N", "N", "N", "N", "V", "V", "V", "V", "V", "V", "V", "V", "V", "V", "N", "H", "N", "V", "V", "V", "V", "V", "V", "V", "V", "V", "V", "V", "V", "V", "V", "V", "V", "V", "V", "V", "V", "H", "H", "H", "H", "H", "H", "H", "H", "H", "H", "V", "V", "V", "V", "V", "V", "V", "V", "V", "V", "H", "H", "H", "H", "H", "H", "H", "H", "H", "H", "V", "V", "V", "V", "V", "V", "V", "V", "V", "V", "V", "V", "V", "V", "V", "V", "V", "V", "V", "V"], "cartesian_positions_angstrom": [[-0.093, 1.919, -15.754], [-0.73, 7.412, -15.791], [2.331, 3.293, -15.769], [-3.481, 8.824, -15.75], [-3.109, 6.047, -15.828], [-1.088, 10.197, -15.716], [-0.386, 4.654, -15.81], [1.977, 6.066, -15.802], [-3.784, 11.574, -15.736], [-1.389, 12.956, -15.73], [1.388, 8.197, -13.252], [1.968, 2.693, -13.173], [-0.357, 1.305, -13.18], [-1.04, 6.838, -13.23], [-1.399, 9.575, -13.17], [-3.79, 8.176, -13.177], [-0.671, 4.163, -13.149], [1.762, 5.47, -13.111], [-1.792, 12.32, -13.007], [-4.149, 10.87, -13.028], [0.81, 1.981, -11.664], [0.004, 8.878, -11.322], [-1.172, 2.314, -11.093], [2.703, 1.663, -10.933], [-2.411, 7.515, -11.124], [1.23, 3.735, -10.818], [-0.621, 4.191, -11.2], [-0.084, 6.09, -11.097], [-2.45, 4.714, -11.063], [1.764, 5.6, -11.033], [-1.812, 12.218, -10.94], [-4.184, 10.814, -11.074], [-4.745, 8.904, -10.974], [-2.316, 10.294, -10.958], [0.338, 0.282, -10.772], [0.66, 7.569, -10.222], [3.169, 3.425, -10.034], [-1.707, 6.236, -10.012], [-0.584, 9.96, -9.974], [-3.091, 8.793, -9.967], [-6.361, 11.068, -7.479], [3.164, 3.648, -8.106], [-0.079, 9.281, -8.183], [-1.604, 6.426, -8.12], [-3.164, 9.161, -8.094], [3.211, 5.528, -7.536], [-1.586, 11.969, -7.809], [-4.79, 12.01, -8.302], [-3.207, 11.03, -7.537], [0.082, 3.619, -8.278], [1.582, 6.452, -7.867], [-0.008, 5.477, -7.517], [1.531, 8.326, -7.513], [1.608, 2.73, -7.421], [-1.57, 8.259, -7.467], [-4.763, 8.305, -7.399], [-4.765, 8.281, -5.447], [-3.213, 11.036, -5.507], [-3.205, 5.546, -5.504], [-1.578, 8.277, -5.514], [-1.573, 2.758, -5.512], [-0.014, 5.494, -5.509], [0.007, 0.029, -5.484], [1.599, 2.754, -5.502], [-1.606, 11.97, -4.906], [-4.777, 11.963, -4.87], [-0.004, 9.204, -4.868], [-3.169, 9.204, -4.88], [1.59, 6.442, -4.927], [-1.596, 6.435, -4.897], [3.189, 3.69, -4.885], [0.002, 3.673, -4.878], [-1.594, 11.965, -2.917], [-4.783, 11.965, -2.917], [0.0, 9.204, -2.917], [-3.188, 9.204, -2.917], [1.594, 6.443, -2.917], [-1.594, 6.443, -2.917], [3.188, 3.682, -2.917], [0.0, 3.682, -2.917], [-4.783, 8.284, -2.277], [-3.188, 11.045, -2.277], [-3.188, 5.522, -2.277], [-1.594, 8.284, -2.277], [-1.594, 2.761, -2.277], [0.0, 5.522, -2.277], [0.0, 0.0, -2.277], [1.594, 2.761, -2.277], [-4.783, 8.284, -0.32], [-3.188, 11.045, -0.32], [-3.188, 5.522, -0.32], [-1.594, 8.284, -0.32], [-1.594, 2.761, -0.32], [0.0, 5.522, -0.32], [0.0, 0.0, -0.32], [1.594, 2.761, -0.32], [-1.594, 11.965, 0.32], [-4.783, 11.965, 0.32], [0.0, 9.204, 0.32], [-3.188, 9.204, 0.32], [1.594, 6.443, 0.32], [-1.594, 6.443, 0.32], [3.188, 3.682, 0.32], [0.0, 3.682, 0.32], [-1.594, 11.965, 2.277], [-4.783, 11.965, 2.277], [0.0, 9.204, 2.277], [-3.188, 9.204, 2.277], [1.594, 6.443, 2.277], [-1.594, 6.443, 2.277], [3.188, 3.682, 2.277], [0.0, 3.682, 2.277], [-4.783, 8.284, 2.917], [-3.188, 11.045, 2.917], [-3.188, 5.522, 2.917], [-1.594, 8.284, 2.917], [-1.594, 2.761, 2.917], [0.0, 5.522, 2.917], [0.0, 0.0, 2.917], [1.594, 2.761, 2.917], [-4.783, 8.272, 4.842], [-3.195, 11.056, 4.846], [-3.18, 5.512, 4.866], [-1.597, 8.262, 4.86], [-1.596, 2.769, 4.877], [-0.003, 5.535, 4.892], [-0.003, 0.025, 4.862], [1.608, 2.776, 4.865], [-1.59, 11.976, 5.471], [-4.779, 11.976, 5.525], [-0.005, 9.197, 5.501], [-3.196, 9.213, 5.463], [1.605, 6.45, 5.534], [-1.622, 6.444, 5.541], [3.195, 3.688, 5.572], [0.014, 3.668, 5.489], [-1.566, 11.972, 7.376], [-3.198, 9.206, 7.373], [0.025, 3.754, 7.424], [1.602, 0.949, 7.461], [-0.008, 9.174, 7.427], [3.213, 3.72, 7.54], [1.527, 6.415, 7.515], [-1.592, 6.376, 7.533], [-0.019, 5.507, 8.06], [-3.167, 11.059, 8.031], [-4.772, 8.276, 8.042], [-1.643, 8.3, 8.053], [-6.34, 11.029, 8.125], [-1.558, 2.82, 8.125], [1.62, 2.765, 8.166], [1.523, 8.258, 8.212], [-2.919, 11.107, 9.909], [-4.599, 8.263, 9.961], [-1.452, 13.383, 10.003], [-1.314, 3.235, 9.979], [-1.787, 8.34, 9.951], [1.356, 2.761, 10.065], [1.055, 8.204, 10.118], [-4.698, 11.718, 10.851], [1.796, 6.303, 10.97], [3.452, 3.348, 11.064], [-0.696, 4.817, 11.072], [-1.307, 11.374, 11.897], [0.198, 6.175, 11.998], [-3.239, 7.568, 11.987], [-3.611, 10.173, 12.101], [2.681, 1.893, 12.085], [2.534, 4.701, 12.093], [-0.62, 8.771, 12.108], [-2.252, 5.013, 12.187], [0.164, 3.527, 12.202], [0.259, 0.57, 12.327], [-1.531, 6.934, 12.344], [-1.522, 3.378, 12.868], [-5.317, 9.891, 13.097], [-4.446, 8.301, 14.078], [-2.239, 12.364, 14.134], [-2.009, 9.626, 14.142], [1.483, 2.755, 14.221], [-1.594, 6.947, 14.211], [0.811, 8.295, 14.185], [1.172, 5.532, 14.249], [3.841, 4.171, 14.311], [-1.19, 4.227, 14.356], [-4.602, 11.151, 14.383], [2.817, 2.058, 16.278], [-3.276, 10.335, 16.258], [-3.0, 7.633, 16.231], [-0.185, 6.256, 16.274], [0.136, 3.473, 16.319], [0.41, 0.68, 16.336], [-0.909, 11.716, 16.248], [-0.581, 9.004, 16.165], [-2.63, 4.92, 16.276], [2.52, 4.862, 16.297], [-1.863, 6.417, 16.779], [0.128, 10.431, 16.856], [3.513, 3.547, 16.86], [-2.211, 9.053, 16.844], [0.468, 7.768, 16.815], [0.86, 4.971, 16.848], [1.166, 2.163, 16.861], [-2.552, 11.785, 16.9], [-1.552, 3.634, 16.757], [-4.929, 10.398, 16.889], [-4.615, 11.029, 18.491], [-4.299, 8.268, 18.456], [0.774, 8.352, 18.447], [-1.231, 4.189, 18.425], [3.846, 4.134, 18.485], [-2.224, 12.405, 18.495], [-1.904, 9.631, 18.47], [-1.563, 6.942, 18.472], [1.159, 5.551, 18.482], [1.455, 2.756, 18.491], [-5.844, 10.372, 19.585], [-0.748, 10.384, 19.56], [0.822, 6.988, 19.534], [2.534, 6.104, 19.571], [2.651, 3.433, 19.589], [-3.462, 11.759, 19.585], [-3.176, 9.029, 19.561], [-2.762, 6.188, 19.546], [-0.051, 4.823, 19.57], [0.248, 2.057, 19.59], [-3.589, 13.101, 20.702], [-3.259, 10.367, 20.678], [-2.926, 7.598, 20.597], [-0.284, 6.207, 20.64], [0.089, 3.432, 20.673], [-5.982, 11.718, 20.693], [-0.88, 11.732, 20.663], [-0.556, 8.942, 20.58], [2.162, 7.551, 20.618], [2.46, 4.771, 20.708], [-4.669, 11.033, 22.898], [0.458, 11.037, 22.803], [0.799, 8.273, 22.816], [-1.255, 4.129, 22.86], [3.792, 4.124, 22.891], [-2.276, 12.415, 22.907], [-1.921, 9.65, 22.798], [-1.593, 6.882, 22.832], [1.103, 5.53, 22.863], [1.41, 2.726, 22.913]]}, "structure_relaxed_in_r2scan": {"lattice_angstrom": [[4.783, 2.761, 0.0], [-6.377, 11.045, 0.0], [-1.858, 0.847, 38.095]], "species": ["H", "H", "H", "H", "H", "H", "H", "H", "H", "H", "V", "V", "V", "V", "V", "V", "V", "V", "V", "V", "N", "V", "V", "V", "V", "V", "N", "V", "V", "N", "N", "N", "V", "V", "V", "H", "N", "N", "N", "N", "N", "Ga", "Ga", "Ga", "Ga", "N", "Ga", "Ga", "N", "Ga", "Ga", "N", "N", "N", "N", "N", "Ga", "Ga", "Ga", "Ga", "Ga", "Ga", "Ga", "Ga", "N", "N", "N", "N", "N", "N", "N", "N", "Ga", "Ga", "Ga", "Ga", "Ga", "Ga", "Ga", "Ga", "N", "N", "N", "N", "N", "N", "N", "N", "Ga", "Ga", "Ga", "Ga", "Ga", "Ga", "Ga", "Ga", "N", "N", "N", "N", "N", "N", "N", "N", "Ga", "Ga", "Ga", "Ga", "Ga", "Ga", "Ga", "Ga", "N", "N", "N", "N", "N", "N", "N", "N", "Ga", "Ga", "Ga", "Ga", "Ga", "Ga", "Ga", "Ga", "N", "N", "N", "N", "N", "N", "N", "N", "Ga", "Ga", "Ga", "Ga", "Ga", "Ga", "Ga", "Ga", "N", "N", "N", "N", "N", "N", "N", "N", "Ga", "Ga", "Ga", "Ga", "Ga", "Ga", "Ga", "N", "N", "N", "N", "V", "V", "V", "V", "V", "V", "V", "V", "V", "V", "N", "H", "N", "V", "V", "V", "V", "V", "V", "V", "V", "V", "V", "V", "V", "V", "V", "V", "V", "V", "V", "V", "V", "H", "H", "H", "H", "H", "H", "H", "H", "H", "H", "V", "V", "V", "V", "V", "V", "V", "V", "V", "V", "H", "H", "H", "H", "H", "H", "H", "H", "H", "H", "V", "V", "V", "V", "V", "V", "V", "V", "V", "V", "V", "V", "V", "V", "V", "V", "V", "V", "V", "V"], "cartesian_positions_angstrom": [[-0.112, 1.782, -15.814], [-0.758, 7.294, -15.846], [2.299, 3.174, -15.82], [-3.504, 8.684, -15.815], [-3.141, 5.94, -15.905], [-1.107, 10.058, -15.803], [-0.438, 4.536, -15.839], [1.948, 5.943, -15.84], [-3.819, 11.417, -15.784], [-1.419, 12.816, -15.789], [1.335, 8.095, -13.247], [1.954, 2.526, -13.177], [-0.42, 1.144, -13.151], [-1.073, 6.733, -13.222], [-1.37, 9.443, -13.177], [-3.783, 8.06, -13.184], [-0.669, 4.025, -13.162], [1.74, 5.341, -13.128], [-1.81, 12.2, -13.066], [-4.16, 10.766, -13.088], [0.74, 1.937, -11.702], [0.014, 8.777, -11.289], [-1.218, 2.2, -11.031], [2.69, 1.559, -10.898], [-2.432, 7.403, -11.112], [1.2, 3.634, -10.797], [-0.662, 4.078, -11.25], [-0.133, 5.971, -11.059], [-2.483, 4.613, -10.989], [1.732, 5.489, -11.162], [-1.841, 12.096, -11.062], [-4.218, 10.712, -11.15], [-4.765, 8.797, -10.976], [-2.357, 10.179, -10.969], [0.293, 0.136, -10.809], [0.681, 7.402, -10.089], [3.153, 3.33, -10.004], [-1.692, 6.151, -9.95], [-0.62, 9.886, -9.959], [-3.131, 8.707, -9.94], [-6.36, 11.064, -7.46], [3.163, 3.651, -8.076], [-0.081, 9.276, -8.148], [-1.605, 6.413, -8.058], [-3.169, 9.138, -8.074], [3.198, 5.54, -7.542], [-1.584, 11.976, -7.898], [-4.794, 11.998, -8.311], [-3.192, 11.016, -7.527], [0.081, 3.657, -8.276], [1.578, 6.484, -8.097], [0.01, 5.504, -7.479], [1.521, 8.331, -7.478], [1.607, 2.722, -7.421], [-1.574, 8.256, -7.438], [-4.78, 8.304, -7.388], [-4.778, 8.282, -5.453], [-3.208, 11.038, -5.526], [-3.208, 5.528, -5.514], [-1.583, 8.27, -5.497], [-1.586, 2.772, -5.549], [0.008, 5.504, -5.523], [0.006, 0.023, -5.495], [1.593, 2.753, -5.51], [-1.608, 11.97, -4.882], [-4.775, 11.958, -4.862], [-0.005, 9.203, -4.854], [-3.178, 9.206, -4.869], [1.597, 6.444, -4.889], [-1.596, 6.428, -4.877], [3.189, 3.696, -4.878], [-0.001, 3.675, -4.871], [-1.594, 11.965, -2.917], [-4.783, 11.965, -2.917], [0.0, 9.204, -2.917], [-3.188, 9.204, -2.917], [1.594, 6.443, -2.917], [-1.594, 6.443, -2.917], [3.188, 3.682, -2.917], [0.0, 3.682, -2.917], [-4.783, 8.284, -2.277], [-3.188, 11.045, -2.277], [-3.188, 5.522, -2.277], [-1.594, 8.284, -2.277], [-1.594, 2.761, -2.277], [0.0, 5.522, -2.277], [0.0, 0.0, -2.277], [1.594, 2.761, -2.277], [-4.783, 8.284, -0.32], [-3.188, 11.045, -0.32], [-3.188, 5.522, -0.32], [-1.594, 8.284, -0.32], [-1.594, 2.761, -0.32], [0.0, 5.522, -0.32], [0.0, 0.0, -0.32], [1.594, 2.761, -0.32], [-1.594, 11.965, 0.32], [-4.783, 11.965, 0.32], [0.0, 9.204, 0.32], [-3.188, 9.204, 0.32], [1.594, 6.443, 0.32], [-1.594, 6.443, 0.32], [3.188, 3.682, 0.32], [0.0, 3.682, 0.32], [-1.594, 11.965, 2.277], [-4.783, 11.965, 2.277], [0.0, 9.204, 2.277], [-3.188, 9.204, 2.277], [1.594, 6.443, 2.277], [-1.594, 6.443, 2.277], [3.188, 3.682, 2.277], [0.0, 3.682, 2.277], [-4.783, 8.284, 2.917], [-3.188, 11.045, 2.917], [-3.188, 5.522, 2.917], [-1.594, 8.284, 2.917], [-1.594, 2.761, 2.917], [0.0, 5.522, 2.917], [0.0, 0.0, 2.917], [1.594, 2.761, 2.917], [-4.782, 8.272, 4.848], [-3.194, 11.056, 4.853], [-3.179, 5.511, 4.873], [-1.596, 8.259, 4.866], [-1.599, 2.766, 4.887], [-0.005, 5.534, 4.904], [-0.006, 0.022, 4.871], [1.606, 2.774, 4.875], [-1.588, 11.973, 5.467], [-4.781, 11.974, 5.516], [-0.005, 9.198, 5.488], [-3.193, 9.214, 5.451], [1.604, 6.45, 5.531], [-1.62, 6.443, 5.538], [3.195, 3.686, 5.573], [0.012, 3.668, 5.487], [-1.564, 11.962, 7.388], [-3.19, 9.205, 7.369], [0.018, 3.75, 7.437], [1.606, 0.936, 7.463], [-0.01, 9.179, 7.424], [3.211, 3.709, 7.557], [1.526, 6.424, 7.534], [-1.597, 6.39, 7.552], [-0.022, 5.509, 8.054], [-3.164, 11.056, 8.025], [-4.758, 8.278, 8.031], [-1.637, 8.306, 8.047], [-6.34, 11.018, 8.129], [-1.571, 2.815, 8.132], [1.61, 2.755, 8.156], [1.522, 8.268, 8.205], [-2.926, 11.054, 9.929], [-4.519, 8.282, 9.966], [-1.404, 13.31, 10.005], [-1.297, 3.184, 9.997], [-1.79, 8.394, 9.977], [1.337, 2.683, 10.063], [1.006, 8.345, 10.105], [-4.695, 11.751, 10.809], [1.845, 6.204, 11.052], [3.503, 3.24, 11.138], [-0.67, 4.742, 11.124], [-1.256, 11.359, 11.871], [0.22, 6.118, 12.004], [-3.221, 7.546, 12.03], [-3.562, 10.117, 12.121], [2.644, 1.834, 12.131], [2.563, 4.643, 12.088], [-0.563, 8.728, 12.12], [-2.243, 4.964, 12.16], [0.157, 3.423, 12.209], [0.245, 0.426, 12.33], [-1.508, 6.882, 12.277], [-1.129, 2.691, 13.222], [-5.278, 9.794, 13.134], [-4.399, 8.228, 14.128], [-2.238, 12.273, 14.154], [-1.991, 9.584, 14.149], [1.469, 2.679, 14.266], [-1.579, 6.884, 14.193], [0.828, 8.228, 14.172], [1.192, 5.46, 14.254], [3.844, 4.023, 14.319], [-1.203, 4.134, 14.298], [-4.59, 11.068, 14.391], [2.808, 1.982, 16.288], [-3.26, 10.273, 16.283], [-2.958, 7.542, 16.254], [-0.189, 6.176, 16.266], [0.137, 3.394, 16.319], [0.403, 0.616, 16.36], [-0.876, 11.663, 16.272], [-0.56, 8.923, 16.207], [-2.595, 4.82, 16.261], [2.512, 4.78, 16.297], [-1.858, 6.293, 16.871], [0.163, 10.362, 16.88], [3.51, 3.452, 16.933], [-2.196, 8.983, 16.875], [0.509, 7.671, 16.841], [0.85, 4.888, 16.904], [1.163, 2.087, 16.919], [-2.526, 11.726, 16.925], [-1.547, 3.521, 16.853], [-4.914, 10.343, 16.931], [-4.584, 11.009, 18.514], [-4.27, 8.248, 18.466], [0.809, 8.303, 18.451], [-1.203, 4.148, 18.459], [3.866, 4.106, 18.522], [-2.19, 12.378, 18.508], [-1.869, 9.614, 18.48], [-1.531, 6.91, 18.488], [1.181, 5.521, 18.5], [1.478, 2.725, 18.512], [-5.743, 10.27, 19.607], [-0.633, 10.273, 19.578], [0.771, 6.974, 19.569], [2.571, 6.055, 19.594], [2.728, 3.342, 19.614], [-3.35, 11.66, 19.608], [-3.049, 8.905, 19.574], [-2.688, 6.116, 19.552], [0.045, 4.747, 19.592], [0.331, 1.982, 19.616], [-3.591, 13.024, 20.713], [-3.264, 10.273, 20.684], [-2.922, 7.512, 20.64], [-0.277, 6.138, 20.676], [0.078, 3.371, 20.694], [-5.982, 11.646, 20.699], [-0.875, 11.646, 20.68], [-0.555, 8.854, 20.614], [2.169, 7.507, 20.652], [2.463, 4.718, 20.711], [-4.612, 10.978, 22.913], [0.506, 11.006, 22.85], [0.814, 8.259, 22.864], [-1.232, 4.097, 22.878], [3.828, 4.078, 22.919], [-2.224, 12.364, 22.907], [-1.876, 9.616, 22.84], [-1.569, 6.855, 22.868], [1.15, 5.5, 22.888], [1.435, 2.687, 22.913]]}}], "notes_on_the_results": {"notes": ["in cells 1, 2 and 3 the two interfaces together hold much more N than the semiconductor's formula gives, as the search could add and remove atoms; a real contact with less N to draw on could have another barrier", "in 1 of its 3 cells the two crystals have mixed, so the interface isn't abrupt: the barrier there is that of the mixed layer found, and not of the contact's own crystal and face, and the interface energy includes the heat of that reaction, as far as this thin cell and short search let it go", "the search could add or remove atoms at the chemical potentials given, as if from a reservoir, and the interface energy includes what that gained; had the two crystals been their only source, with pure elements left over, the same cells would give 0.54 J/m², or less if those elements reacted in turn"]}, "run_times": ["structure search with the learned potential PET-MAD, 8 runs (148 to 257 atoms): 651 to 1,557 s each on 16 vCPUs (AMD EPYC, Intel Xeon).", "r²SCAN relaxation in our DFT code, 3 runs (148 to 246 atoms): 210 to 775 s each on 16 vCPUs (AMD EPYC, Intel Xeon).", "r²SCAN single point in our DFT code (148 atoms): 1,416 s on 16 vCPUs (AMD EPYC).", "r²SCAN single point in our DFT code (233 atoms): 160 s on 16 vCPUs (AMD EPYC).", "r²SCAN single point in our DFT code (246 atoms): 178 s on 60 vCPUs (Intel Xeon)."]}